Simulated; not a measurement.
{"series": "Wet etching by water, with 1 further water molecule: Si(OH)₃ bound to a bridging C", "what_changes": "the group that leaves", "about": "These values are gathered from the members' own records, and the series may have further members that aren't given here. A pair of members is compared in the methods that have both. The methods disagree on it if two put it in opposite orders, each by more than any stated margin, and it's otherwise too close to tell if one is within that margin. Signs are counted likewise. A percentage is null where the mean size is within the margin. Agreement between methods doesn't show that they're right.", "quantities": [{"quantity": "the free-energy barrier at 25 °C, in kJ/mol, as the largest rise from the separate reactants, their complex or an intermediate", "methods_and_checks": ["Each cluster is a free molecule, whose name gives the bond that breaks after a dash, or as atoms 1 and 2 of its SMILES, and one step's rate isn't a film's etch rate. The functionals' values are def2-TZVPD single points by PySCF 2.15.1, in SMD water unless another continuum is named, on B3LYP-D4's structures, which a learned potential proposed, and with B3LYP-D4's vibrations. Any CCSD(T) is Psi4 1.11's DLPNO, with MP2's correction to the basis limit and ωB97M-V's solvation. The separate reactants are the cluster alone, and the etchant with its waters, each at 1 mol/L but for water, which is pure. Every method's barrier is along the path whose top is the lowest found by ωB97M-V, though it may start from a minimum beside that path, and every method's highest free energy is on that same path, which needn't be the lowest by the other methods. These calculations missed their check against measurements. ωB97M-V's barriers are 13 kJ/mol (17%) off on average for molecules in water, and order 49 of 53 clearly different pairs rightly, but its differences are about as far off as the measured ones are large. Against films' etch rates it's 27 kJ/mol (30%) off for Si, Ge and their compounds, and 44 (54%) too low for metals' oxides. It orders only 24 of 35 clear pairs of films rightly, and wrongly makes nitride faster than silica in dilute HF, and Ge slower than Si in H₂O₂."], "members": [{"member": "Si(OH)₃–CH₃", "note": "Direct.", "ωB97M-V": 206.4, "PBE0-D3(BJ)": 199.2, "r²SCAN-D4": 189.8, "LC-ωPBE-D3(BJ)": 208.1, "CCSD(T)": 215.6, "ωB97M-V in C-PCM": 207.0}, {"member": "Si(OH)₃–CH₂SiH₃", "note": "Direct.", "ωB97M-V": 195.7, "PBE0-D3(BJ)": 187.8, "r²SCAN-D4": 179.5, "LC-ωPBE-D3(BJ)": 201.5, "CCSD(T)": 204.4, "ωB97M-V in C-PCM": 197.4}], "agreement": {"margin": 4.0, "all methods": {"on_each_member's_sign": {"agree": 2, "disagree": 0}, "on_each_pair's_order": {"agree": 1, "disagree": 0}}, "PBE0-D3(BJ) against ωB97M-V": {"on_each_member's_sign": {"agree": 2, "disagree": 0}, "on_each_pair's_order": {"agree": 1, "disagree": 0}, "mean_difference": -7.55, "mean_absolute_difference_as_percent_of_the_mean_size": 3.8, "mean_absolute_difference_in_changes_between_members_as_percent_of_their_mean_size": 6.5}, "r²SCAN-D4 against ωB97M-V": {"on_each_member's_sign": {"agree": 2, "disagree": 0}, "on_each_pair's_order": {"agree": 1, "disagree": 0}, "mean_difference": -16.4, "mean_absolute_difference_as_percent_of_the_mean_size": 8.2, "mean_absolute_difference_in_changes_between_members_as_percent_of_their_mean_size": 3.7}, "LC-ωPBE-D3(BJ) against ωB97M-V": {"on_each_member's_sign": {"agree": 2, "disagree": 0}, "on_each_pair's_order": {"agree": 1, "disagree": 0}, "mean_difference": 3.75, "mean_absolute_difference_as_percent_of_the_mean_size": 1.9, "mean_absolute_difference_in_changes_between_members_as_percent_of_their_mean_size": 38.3}, "CCSD(T) against ωB97M-V": {"on_each_member's_sign": {"agree": 2, "disagree": 0}, "on_each_pair's_order": {"agree": 1, "disagree": 0}, "mean_difference": 8.95, "mean_absolute_difference_as_percent_of_the_mean_size": 4.5, "mean_absolute_difference_in_changes_between_members_as_percent_of_their_mean_size": 4.7}, "ωB97M-V in C-PCM against ωB97M-V": {"on_each_member's_sign": {"agree": 2, "disagree": 0}, "on_each_pair's_order": {"agree": 1, "disagree": 0}, "mean_difference": 1.15, "mean_absolute_difference_as_percent_of_the_mean_size": 0.6, "mean_absolute_difference_in_changes_between_members_as_percent_of_their_mean_size": 10.3}}}, {"quantity": "the path's highest free energy above the separate reactants at 25 °C, in kJ/mol", "methods_and_checks": ["Each cluster is a free molecule, whose name gives the bond that breaks after a dash, or as atoms 1 and 2 of its SMILES, and one step's rate isn't a film's etch rate. The functionals' values are def2-TZVPD single points by PySCF 2.15.1, in SMD water unless another continuum is named, on B3LYP-D4's structures, which a learned potential proposed, and with B3LYP-D4's vibrations. Any CCSD(T) is Psi4 1.11's DLPNO, with MP2's correction to the basis limit and ωB97M-V's solvation. The separate reactants are the cluster alone, and the etchant with its waters, each at 1 mol/L but for water, which is pure. Every method's barrier is along the path whose top is the lowest found by ωB97M-V, though it may start from a minimum beside that path, and every method's highest free energy is on that same path, which needn't be the lowest by the other methods. These calculations missed their check against measurements. ωB97M-V's barriers are 13 kJ/mol (17%) off on average for molecules in water, and order 49 of 53 clearly different pairs rightly, but its differences are about as far off as the measured ones are large. Against films' etch rates it's 27 kJ/mol (30%) off for Si, Ge and their compounds, and 44 (54%) too low for metals' oxides. It orders only 24 of 35 clear pairs of films rightly, and wrongly makes nitride faster than silica in dilute HF, and Ge slower than Si in H₂O₂."], "members": [{"member": "Si(OH)₃–CH₃", "ωB97M-V": 206.4, "PBE0-D3(BJ)": 199.2, "r²SCAN-D4": 189.8, "LC-ωPBE-D3(BJ)": 208.1, "CCSD(T)": 215.6, "ωB97M-V in C-PCM": 207.0}, {"member": "Si(OH)₃–CH₂SiH₃", "ωB97M-V": 195.7, "PBE0-D3(BJ)": 187.8, "r²SCAN-D4": 179.5, "LC-ωPBE-D3(BJ)": 201.5, "CCSD(T)": 204.4, "ωB97M-V in C-PCM": 197.4}], "agreement": {"margin": 4.0, "all methods": {"on_each_member's_sign": {"agree": 2, "disagree": 0}, "on_each_pair's_order": {"agree": 1, "disagree": 0}}, "PBE0-D3(BJ) against ωB97M-V": {"on_each_member's_sign": {"agree": 2, "disagree": 0}, "on_each_pair's_order": {"agree": 1, "disagree": 0}, "mean_difference": -7.55, "mean_absolute_difference_as_percent_of_the_mean_size": 3.8, "mean_absolute_difference_in_changes_between_members_as_percent_of_their_mean_size": 6.5}, "r²SCAN-D4 against ωB97M-V": {"on_each_member's_sign": {"agree": 2, "disagree": 0}, "on_each_pair's_order": {"agree": 1, "disagree": 0}, "mean_difference": -16.4, "mean_absolute_difference_as_percent_of_the_mean_size": 8.2, "mean_absolute_difference_in_changes_between_members_as_percent_of_their_mean_size": 3.7}, "LC-ωPBE-D3(BJ) against ωB97M-V": {"on_each_member's_sign": {"agree": 2, "disagree": 0}, "on_each_pair's_order": {"agree": 1, "disagree": 0}, "mean_difference": 3.75, "mean_absolute_difference_as_percent_of_the_mean_size": 1.9, "mean_absolute_difference_in_changes_between_members_as_percent_of_their_mean_size": 38.3}, "CCSD(T) against ωB97M-V": {"on_each_member's_sign": {"agree": 2, "disagree": 0}, "on_each_pair's_order": {"agree": 1, "disagree": 0}, "mean_difference": 8.95, "mean_absolute_difference_as_percent_of_the_mean_size": 4.5, "mean_absolute_difference_in_changes_between_members_as_percent_of_their_mean_size": 4.7}, "ωB97M-V in C-PCM against ωB97M-V": {"on_each_member's_sign": {"agree": 2, "disagree": 0}, "on_each_pair's_order": {"agree": 1, "disagree": 0}, "mean_difference": 1.15, "mean_absolute_difference_as_percent_of_the_mean_size": 0.6, "mean_absolute_difference_in_changes_between_members_as_percent_of_their_mean_size": 10.3}}}, {"quantity": "the free energy of the whole reaction with the neutral reagent, between separate molecules with no explicit water at 25 °C, in kJ/mol", "methods_and_checks": ["Each cluster is a free molecule, whose name gives the bond that breaks after a dash, or as atoms 1 and 2 of its SMILES, and one step's rate isn't a film's etch rate. The functionals' values are def2-TZVPD single points by PySCF 2.15.1, in SMD water unless another continuum is named, on B3LYP-D4's structures, which a learned potential proposed, and with B3LYP-D4's vibrations. Any CCSD(T) is Psi4 1.11's DLPNO, with MP2's correction to the basis limit and ωB97M-V's solvation. The separate reactants are the cluster alone, and the etchant with its waters, each at 1 mol/L but for water, which is pure.", "Against eight measured equilibria, ωB97M-V's net reactions are 28 kJ/mol (109%) too favourable for the four in which HF replaces a borate's OH, and 6 (47%) off on average for the rest."], "members": [{"member": "Si(OH)₃–CH₃", "ωB97M-V": -99.2, "PBE0-D3(BJ)": -93.7, "r²SCAN-D4": -103.7, "LC-ωPBE-D3(BJ)": -94.5, "CCSD(T)": -100.1, "ωB97M-V in C-PCM": -107.6}, {"member": "Si(OH)₃–CH₂SiH₃", "ωB97M-V": -95.7, "PBE0-D3(BJ)": -90.2, "r²SCAN-D4": -100.4, "LC-ωPBE-D3(BJ)": -89.5, "CCSD(T)": -96.1, "ωB97M-V in C-PCM": -101.7}], "agreement": {"margin": 4.0, "all methods": {"on_each_member's_sign": {"agree": 2, "disagree": 0}, "on_each_pair's_order": {"agree": 0, "disagree": 0, "too_close_to_tell": 1}}, "PBE0-D3(BJ) against ωB97M-V": {"on_each_member's_sign": {"agree": 2, "disagree": 0}, "on_each_pair's_order": {"agree": 0, "disagree": 0, "too_close_to_tell": 1}, "mean_difference": 5.5, "mean_absolute_difference_as_percent_of_the_mean_size": 5.6, "mean_absolute_difference_in_changes_between_members_as_percent_of_their_mean_size": null}, "r²SCAN-D4 against ωB97M-V": {"on_each_member's_sign": {"agree": 2, "disagree": 0}, "on_each_pair's_order": {"agree": 0, "disagree": 0, "too_close_to_tell": 1}, "mean_difference": -4.6, "mean_absolute_difference_as_percent_of_the_mean_size": 4.7, "mean_absolute_difference_in_changes_between_members_as_percent_of_their_mean_size": null}, "LC-ωPBE-D3(BJ) against ωB97M-V": {"on_each_member's_sign": {"agree": 2, "disagree": 0}, "on_each_pair's_order": {"agree": 0, "disagree": 0, "too_close_to_tell": 1}, "mean_difference": 5.45, "mean_absolute_difference_as_percent_of_the_mean_size": 5.6, "mean_absolute_difference_in_changes_between_members_as_percent_of_their_mean_size": null}, "CCSD(T) against ωB97M-V": {"on_each_member's_sign": {"agree": 2, "disagree": 0}, "on_each_pair's_order": {"agree": 0, "disagree": 0, "too_close_to_tell": 1}, "mean_difference": -0.65, "mean_absolute_difference_as_percent_of_the_mean_size": 0.7, "mean_absolute_difference_in_changes_between_members_as_percent_of_their_mean_size": null}, "ωB97M-V in C-PCM against ωB97M-V": {"on_each_member's_sign": {"agree": 2, "disagree": 0}, "on_each_pair's_order": {"agree": 0, "disagree": 0, "too_close_to_tell": 1}, "mean_difference": -7.2, "mean_absolute_difference_as_percent_of_the_mean_size": 7.4, "mean_absolute_difference_in_changes_between_members_as_percent_of_their_mean_size": null}}}]}